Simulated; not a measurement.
{"formula": "Sr2Al6O11", "space_group": "Pnnm", "property": "effective masses", "method": {"name": "r²SCAN without spin–orbit coupling or phonons, as the bare bands' conductivity masses, averaged over each edge's carriers at 300 K", "program": "The DFT code and BoltzTraP2 26.3.1"}, "notes": ["A carrier's mass is the harmonic mean over directions.", "The distance to the next band is the least at one k-point, among the states within 0.1 eV of the edge.", "A density-of-states mass gives the effective density of states at 300 K, and can lie under the conductivity mass where a band isn't parabolic.", "Values are capped at 50 mₑ. A heavier mass is only rough, and the interpolation's noise can make it far too light.", "Coordinates of k are in the reciprocal axes of the conventional cell.", "The remaining notes are on the crystal's structure and ground state.", "The gap in r²SCAN is typically 20 to 30% too narrow, by our tests."], "caution": "Some of these results are doubtful; see the notes after them.", "values": {"electron_mass_mₑ": 0.45, "electron_masses_by_direction_mₑ": {"along c": 0.44, "along a": 0.44, "along b": 0.46}, "electron_density_of_states_mass_mₑ": 0.44, "effective_density_of_conduction_states_at_300_K_per_cm3": 7.4e+18, "conduction_bottom_at": "Γ", "distance_to_the_next_conduction_band_eV": 0.26, "hole_mass_mₑ": 13, "hole_masses_by_direction_mₑ": {"along a": 4.6, "along c": 49, "along b": "over 50"}, "hole_density_of_states_mass_mₑ": 11, "effective_density_of_valence_states_at_300_K_per_cm3": 8.8e+20, "valence_top_at": "zone-boundary point k = (0, 0, 0.5)", "distance_to_the_next_valence_band_eV": 0.0}, "structure": {"cell": {"a": 4.883, "b": 21.936, "c": 8.404}, "sites": [["Sr", "4g", 0.0394, 0.1545, 0], ["Sr", "4g", 0.3815, 0.6386, 0], ["Al", "2a", 0, 0, 0], ["Al", "2c", 0, 0.5, 0], ["Al", "4e", 0, 0, 0.3331], ["Al", "8h", 0.0086, 0.4256, 0.321], ["Al", "8h", 0.119, 0.286, 0.2054], ["O", "4g", 0.062, 0.2965, 0], ["O", "4g", 0.3294, 0.4551, 0], ["O", "4g", 0.3269, 0.0558, 0], ["O", "8h", 0.0035, 0.6537, 0.3186], ["O", "8h", 0.0248, 0.7843, 0.2629], ["O", "8h", 0.1503, 0.9513, 0.163], ["O", "8h", 0.1772, 0.5481, 0.1583]], "relaxed_in": "r²SCAN", "starting_structure": "a measured one from the Crystallography Open Database"}, "ground_state": {"method": "r²SCAN", "program": "dft", "energy_above_hull_meV_per_atom": 0, "magnetic_order": "none"}, "notes_on_the_results": {"notes": ["The valence band comes within 0.02 eV of its top at Γ too.", "Holes, whose edge lies at the zone-boundary point k = (0, 0, 0.5): 4.62 mₑ along a, 49.0 along c and 1700 along b, with a harmonic mean of 12.6. Their band comes within 0.02 eV of that edge at Γ, where the gap counts as direct. Their density-of-states mass, with all bands and valleys, is 10.7 mₑ. Two bands meet at the edge."], "on_the_method": {"known_error": "We have no test on bands as narrow as its holes', whose masses depend strongly on the functional, and whose real carriers often hop as small polarons, while in our tests the electrons' masses of 12 semiconductors were 8% off HSE06's."}}, "run_times": {"this_property": ["r²SCAN single point with band energies, 7 runs (76 atoms, 12 k-points): from 23 s (bands at 1 k-point) to 8.7 min (bands at 320 k-points) on 16 vCPUs, summing to 22 min.", "BoltzTraP2, band interpolation and Boltzmann transport (76 atoms, 12 bands, 236 irreducible k-points): 6 s on 4 vCPUs (AMD EPYC).", "Together these used 5.7 vCPU-hours."]}}